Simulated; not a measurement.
{"formula": "InCrTe4", "space_group": "C2/m", "property": "electric field gradients and quadrupole couplings", "method": {"name": "r²SCAN+rVV10", "program": "dft", "known_error": "In our tests on 74 crystals, none a known magnet or with a U, 83 quadrupole couplings lay typically 10% from the measured ones, but small ones can be far off, and in four salts with nearly degenerate d orbitals Fe's Mössbauer splittings were mostly 1.6 to 3 times too large."}, "notes": ["The gradients are for atoms at rest. Vzz is the tensor's principal value of largest size. A coupling is the size of eQVzz/h, for the isotope's tabulated quadrupole moment Q (Stone, IAEA, INDC(NDS)-0833, 2021). A site's number counts its element's sites in the structure's order.", "Spin–orbit coupling is left out, which can move the gradients at and beside In and Te. In our tests it moved some heavy elements' by next to nothing, and Bi's in Bi₂Se₃ by over half.", "The gradients are those of the magnetic state, whose order, uneven filling of the orbitals or slight distortion can give a site a gradient or an asymmetry that the structure's symmetry forbids. Where it makes a site's atoms differ, the largest is given. An NQR line leaves out the hyperfine field of that order, which would split it.", "The remaining notes are on the crystal's structure and ground state.", "r²SCAN+rVV10 can give a metal moments that are too large, or that the real one lacks, and can choose the wrong order."], "caution": "Some of these results are doubtful; see the notes after them.", "structure": {"cell": {"a": 13.334, "b": 4.082, "c": 7.328, "beta": 122.26}, "sites": [["In", "2a", 0, 0, 0], ["Cr", "2d", 0, 0.5, 0.5], ["Te", "4i", 0.1299, 0, 0.7785], ["Te", "4i", 0.3576, 0, 0.6668]], "relaxed_in": "r²SCAN+rVV10", "starting_structure": "a calculated one from the Alexandria database"}, "values": {"sites": {"In": {"Vzz_1e21_V_per_m2": -3.49, "asymmetry": 0.16, "Vzz_axis": "at 23° to its shortest bond (to Te)", "isotope": "115In", "quadrupole_coupling_size_MHz": 65.1, "highest_NQR_line_MHz": 10.8}, "Cr": {"Vzz_1e21_V_per_m2": 1.19, "asymmetry": 0.06, "isotope": "53Cr", "quadrupole_coupling_size_MHz": 4.31, "highest_NQR_line_MHz": 2.16}, "Te1": {"Vzz_1e21_V_per_m2": 14.6, "asymmetry": 0.55}, "Te2": {"Vzz_1e21_V_per_m2": -19.9, "asymmetry": 0.76}}}, "ground_state": {"method": "r²SCAN+rVV10", "program": "dft", "energy_above_hull_meV_per_atom": 98, "magnetic_order": "antiferromagnetic"}, "notes_on_the_results": {"notes": ["By Löwdin's projections, In's p orbital along the axis of Vzz holds 0.65 electrons, and the two across it 0.61 each on average. These counts move charge from anions to cations, so they compare only between sites with like neighbours, and to about 0.03 electron. In our tests an imbalance of under 0.2 electron followed the gradient poorly.", "At Cr, Te1 and Te2, a coarser mesh of k-points may change the gradient by up to a quarter, or by 0.04 × 10²¹ V/m² where it is small."]}, "run_times": {"this_property": ["r²SCAN+rVV10 single point with electric field gradients, 2 runs (12 atoms, spin-polarised): 64 s (270 k-points) and 70 s (528 k-points) on 16 vCPUs (Intel Xeon).", "r²SCAN+rVV10 single point (12 atoms, 270 k-points, spin-polarised): 39 s on 16 vCPUs (AMD EPYC).", "Together these used 46 vCPU-minutes."]}}